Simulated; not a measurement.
{"formula": "C6H3N5O6", "space_group": "Pca2_1", "property": "electric field gradients and quadrupole couplings", "method": {"name": "r²SCAN+rVV10", "program": "dft", "known_error": "In our tests on 74 crystals, 83 quadrupole couplings of various elements lay typically 10% from the measured ones, and within 25% four times in five, though small ones can be far off."}, "notes": ["The gradients are for atoms at rest. Vzz is the tensor's principal value of largest size. A coupling is the size of eQVzz/h, for the isotope's tabulated quadrupole moment Q (Stone, IAEA, INDC(NDS)-0833, 2021). A site's number counts its element's sites in the structure's order.", "Our tests had no ²H, and no ¹⁴N in a molecule. Where water or a CH₃, NH₃ or NH₄ group turns, a measured coupling is an average, and can be far smaller."], "caution": "Some of these results are doubtful; see the notes after them.", "structure": {"cell": {"a": 13.161, "b": 6.971, "c": 9.234}, "sites": [["C", "4a", 0.0135, 0.1413, 0], ["C", "4a", 0.0616, 0.0079, 0.0858], ["C", "4a", 0.0771, 0.4877, 0.947], ["C", "4a", 0.1508, 0.0923, 0.137], ["C", "4a", 0.1672, 0.5713, 0.9908], ["C", "4a", 0.2182, 0.4334, 0.07], ["H", "4a", 0.0326, 0.8693, 0.1168], ["H", "4a", 0.0585, 0.8588, 0.4448], ["H", "4a", 0.1964, 0.7093, 0.9579], ["O", "4a", 0.0028, 0.737, 0.8353], ["O", "4a", 0.066, 0.5478, 0.3153], ["O", "4a", 0.1335, 0.2757, 0.6075], ["O", "4a", 0.1363, 0.589, 0.6186], ["O", "4a", 0.2025, 0.8683, 0.2962], ["O", "4a", 0.2414, 0.162, 0.8201], ["N", "4a", 0, 0.5637, 0.8603], ["N", "4a", 0.0729, 0.3017, 0.9988], ["N", "4a", 0.1578, 0.2721, 0.0795], ["N", "4a", 0.1777, 0.4317, 0.6024], ["N", "4a", 0.2088, 0.0376, 0.2573]], "relaxed_in": "r²SCAN+rVV10", "starting_structure": "a measured one from the Crystallography Open Database"}, "values": {"sites": {"C1": {"Vzz_1e21_V_per_m2": -3.23, "asymmetry": 0.56}, "C2": {"Vzz_1e21_V_per_m2": 2.13, "asymmetry": 0.82}, "C3": {"Vzz_1e21_V_per_m2": 3.23, "asymmetry": 0.51}, "C4": {"Vzz_1e21_V_per_m2": 3.23, "asymmetry": 0.44}, "C5": {"Vzz_1e21_V_per_m2": 2.61, "asymmetry": 0.67}, "C6": {"Vzz_1e21_V_per_m2": 3.34, "asymmetry": 0.5}, "H1": {"Vzz_1e21_V_per_m2": 2.88, "asymmetry": 0.04, "isotope": "2H", "quadrupole_coupling_size_MHz": 0.199, "highest_NQR_line_MHz": 0.151}, "H2": {"Vzz_1e21_V_per_m2": 2.86, "asymmetry": 0.08, "isotope": "2H", "quadrupole_coupling_size_MHz": 0.197, "highest_NQR_line_MHz": 0.152}, "H3": {"Vzz_1e21_V_per_m2": 2.79, "asymmetry": 0.04, "isotope": "2H", "quadrupole_coupling_size_MHz": 0.193, "highest_NQR_line_MHz": 0.147}, "O1": {"Vzz_1e21_V_per_m2": -21.0, "asymmetry": 0.86, "isotope": "17O", "quadrupole_coupling_size_MHz": 13.0, "highest_NQR_line_MHz": 3.52}, "O2": {"Vzz_1e21_V_per_m2": -21.3, "asymmetry": 0.84, "isotope": "17O", "quadrupole_coupling_size_MHz": 13.2, "highest_NQR_line_MHz": 3.58}, "O3": {"Vzz_1e21_V_per_m2": -21.2, "asymmetry": 0.82, "isotope": "17O", "quadrupole_coupling_size_MHz": 13.1, "highest_NQR_line_MHz": 3.58}, "O4": {"Vzz_1e21_V_per_m2": -21.3, "asymmetry": 0.86, "isotope": "17O", "quadrupole_coupling_size_MHz": 13.2, "highest_NQR_line_MHz": 3.56}, "O5": {"Vzz_1e21_V_per_m2": -21.1, "asymmetry": 0.88, "isotope": "17O", "quadrupole_coupling_size_MHz": 13.1, "highest_NQR_line_MHz": 3.53}, "O6": {"Vzz_1e21_V_per_m2": -21.4, "asymmetry": 0.8, "isotope": "17O", "quadrupole_coupling_size_MHz": 13.3, "highest_NQR_line_MHz": 3.62}, "N1": {"Vzz_1e21_V_per_m2": 1.21, "asymmetry": 0.34, "Vzz_axis": "at 28° to its shortest bond (to O)", "isotope": "14N", "quadrupole_coupling_size_MHz": 0.598, "highest_NQR_line_MHz": 0.5}, "N2": {"Vzz_1e21_V_per_m2": -7.36, "asymmetry": 0.92, "Vzz_axis": "at 87° to its shortest bond (to C)", "isotope": "14N", "quadrupole_coupling_size_MHz": 3.64, "highest_NQR_line_MHz": 3.57}, "N3": {"Vzz_1e21_V_per_m2": -8.49, "asymmetry": 0.66, "Vzz_axis": "at 88° to its shortest bond (to C)", "isotope": "14N", "quadrupole_coupling_size_MHz": 4.2, "highest_NQR_line_MHz": 3.84}, "N4": {"Vzz_1e21_V_per_m2": 1.35, "asymmetry": 0.26, "Vzz_axis": "at 24° to its shortest bond (to O)", "isotope": "14N", "quadrupole_coupling_size_MHz": 0.666, "highest_NQR_line_MHz": 0.543}, "N5": {"Vzz_1e21_V_per_m2": 1.39, "asymmetry": 0.37, "Vzz_axis": "at 24° to its shortest bond (to O)", "isotope": "14N", "quadrupole_coupling_size_MHz": 0.685, "highest_NQR_line_MHz": 0.578}}}, "ground_state": {"method": "r²SCAN+rVV10", "program": "dft", "energy_above_hull_meV_per_atom": 751, "magnetic_order": "none"}, "notes_on_the_results": {"notes": ["By Löwdin's projections, N2's p orbital along the axis of Vzz holds 1.45 electrons, and the two across it 1.12 each on average; N3's p orbital along the axis of Vzz holds 1.47 electrons, and the two across it 1.12 each on average; N5's p orbital along the axis of Vzz holds 0.97 electrons, and the two across it 1.15 each on average. These counts move charge from anions to cations, so they compare only between sites with like neighbours, and to about 0.03 electron. In our tests such counts followed large changes of a gradient, but not always those of about 10%.", "Where the asymmetry is near 1, Vzz's sign and axis say little.", "The remaining notes are on the crystal's structure and ground state.", "In our tests on crystals of molecules, so narrow a gap in r²SCAN+rVV10 was typically 25 to 40% narrower than HSE06's, which may itself be too narrow."]}, "run_times": {"this_property": ["r²SCAN+rVV10 single point with electric field gradients (80 atoms, 48 k-points): 47 s on 16 vCPUs (Intel Xeon).", "r²SCAN+rVV10 single point (80 atoms, 48 k-points): 61 s on 16 vCPUs (Intel Xeon).", "Together these used 29 vCPU-minutes."]}}